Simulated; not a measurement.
{"material": "amorphous As₃₆Se₆₄", "family": "infrared chalcogenide glasses", "design": {"base": "Se", "second": "As", "second_percent": 36, "third": null, "third_percent": 0, "fourth": null, "fourth_percent": 0}, "nominal_atomic_percent": {"As": 36.0, "Se": 64.0}, "method": "One cell of this glass, which learned potentials quenched from the melt and DFT then relaxed. One cell's values scatter about the glass's. The melts were cooled under a load, which was chosen to bring six trial glasses near their measured densities. So fast a quench leaves more disorder than a real glass has, and the composition may really crystallise or unmix. VASP then calculated the cells in r²SCAN+rVV10 at one k-point, without spin. A cell counts as relaxed if no force is over 0.15 eV/Å. A learned potential proposes how the ions follow a strain or a field, and directions in which it slides are pinned. That can leave one cell's modulus a fifth too high. The moduli are Voigt's averages, an upper bound. Neighbours are counted within 0.4 Å of the sum of their covalent radii but not across four-membered rings, and their means are over the atoms. The mean bond length averages each kind of bond's median. The formation energy is from the elements' crystals and molecules, whose runs had their own cutoff and k-meshes, with no correction. The electrons' responses are plain r²SCAN's. The spectrum is of independent electrons on a finer mesh, with the empty bands raised by HSE06's shift. Tauc's line is fitted where α is 100,000 to 400,000 per cm. The index is at 1550 nm, from that spectrum alone. The index leaves out the defects' absorption, below the Tauc gap or under 0.25 eV in r²SCAN. A nearly gapless cell's index can be a fifth from the others'.", "check_against_measurements": {"summary": "Against measurements on chalcogenide films and glasses, this method's mean error, and its root-mean-square error in a change, were: density 3% low and 4% (32 cases, and 1 with no value); Young's modulus 14% low and 20% (32 cases); index 7% high and 11% (18 cases); dielectric constant κ 4% high and 24% (8 cases, and 2 with no value); Tauc gap 22% low and 29% (27 cases). Over amorphous materials of all sorts, they were 1% high and 2% for 50 bond lengths, and 1% high and 13% for 53 coordination numbers. Between like materials the Tauc gap did no better than predicting no change. There were too few cases to judge dielectric constant κ. No formation energy or thermal conductivity was compared.", "properties": {"density": {"bar": "met", "least_change_taken_as_resolved": "10%"}, "Young's modulus": {"bar": "missed, with an error in a change of 20%, against a bar of 13% and 44% for predicting no change", "least_change_taken_as_resolved": "22%"}, "refractive index": {"bar": "missed, with an error in a change of 11%, against a bar of 3.5% and 22% for predicting no change", "least_change_taken_as_resolved": "13%"}, "mean bond length": {"bar": "missed, with an error in a change of 2.7% among films, against a bar of 2% and 22% for predicting no change", "least_change_taken_as_resolved": "4%"}, "mean coordination number": {"bar": "missed, with an error in a change of 13% (15% among films), against a bar of 10% and 69% for predicting no change", "least_change_taken_as_resolved": "17%"}}, "failed": {"Tauc gap, between like materials": "an error in a change of 29%, against a bar of 9% and 24% for predicting no change"}}, "atoms_in_the_cell": {"As": 36, "Se": 64}, "density_g_per_cm3": 4.445, "youngs_modulus_gpa": 15.463, "mean_coordination": 2.36, "mean_bond_length_angstrom": 2.419, "formation_energy_ev_per_atom": -0.023, "static_dielectric_constant": 11.487, "refractive_index": 2.843, "tauc_gap_ev": 1.484, "bulk_modulus_gpa": 12.95, "shear_modulus_gpa": 5.943, "electronic_dielectric_constant": 7.735, "hse06_gap_between_levels_at_gamma_ev": 1.453, "failures": [], "structure_from_the_learned_potential": {"cubic_cell_side_angstrom": 14.238, "positions_angstrom": {"As": [[10.977, 0.034, 5.193], [12.429, 8.69, 5.095], [3.069, 13.261, 11.724], [8.856, 11.263, 7.846], [12.34, 7.802, 11.852], [10.757, 4.432, 7.126], [5.92, 0.569, 9.925], [6.852, 8.387, 0.168], [3.489, 0.615, 5.18], [13.987, 4.899, 1.374], [6.621, 0.631, 6.371], [13.612, 2.663, 0.222], [7.29, 4.403, 10.576], [0.318, 5.921, 4.591], [0.247, 10.237, 12.664], [4.5, 5.422, 8.492], [5.086, 5.674, 4.243], [2.696, 12.206, 2.785], [6.008, 12.676, 1.361], [13.797, 4.221, 11.309], [2.626, 7.986, 6.156], [9.36, 0.672, 1.072], [10.707, 4.087, 14.03], [0.766, 9.374, 2.898], [5.864, 2.455, 3.407], [3.743, 10.548, 8.824], [11.408, 2.997, 3.867], [9.75, 10.344, 11.522], [10.547, 5.353, 10.995], [14.218, 4.032, 7.884], [4.365, 3.866, 12.493], [11.266, 10.897, 5.34], [11.571, 13.05, 13.022], [3.965, 7.308, 11.342], [1.982, 14.001, 8.308], [3.683, 10.207, 13.666]], "Se": [[12.55, 1.811, 5.671], [1.566, 13.771, 4.223], [12.727, 8.614, 2.687], [3.799, 3.107, 0.476], [4.868, 9.219, 1.309], [12.511, 9.295, 13.752], [8.646, 9.91, 0.732], [8.32, 0.1, 9.783], [9.362, 1.677, 4.422], [11.642, 5.529, 1.489], [12.148, 13.686, 3.179], [7.954, 10.412, 9.902], [9.704, 7.137, 9.555], [5.456, 13.499, 7.934], [2.376, 8.604, 8.609], [3.51, 2.641, 3.884], [13.858, 9.173, 10.588], [3.894, 9.913, 5.386], [2.225, 6.776, 3.498], [11.143, 10.466, 7.772], [5.004, 9.414, 11.79], [12.546, 5.764, 8.085], [5.698, 7.124, 9.659], [2.92, 11.592, 6.744], [0.369, 9.782, 5.309], [2.634, 0.922, 10.276], [6.547, 2.827, 12.252], [9.294, 5.839, 13.002], [0.504, 1.174, 1.51], [2.099, 11.495, 10.339], [13.039, 0.948, 10.18], [1.304, 4.767, 9.75], [13.762, 13.794, 8.471], [6.856, 4.13, 4.838], [10.779, 11.918, 2.522], [9.064, 10.151, 4.644], [4.982, 6.834, 6.466], [1.848, 8.645, 13.628], [5.617, 4.1, 1.628], [0.589, 11.637, 1.77], [10.047, 0.693, 12.987], [8.652, 1.083, 7.645], [13.595, 14.183, 12.244], [6.107, 3.641, 8.548], [11.127, 12.179, 10.825], [13.909, 6.179, 12.72], [10.864, 5.141, 4.835], [2.329, 1.722, 6.974], [6.903, 0.6, 0.817], [0.118, 3.782, 3.481], [7.962, 9.418, 6.601], [3.772, 13.624, 1.119], [8.452, 11.468, 13.244], [7.729, 6.987, 1.947], [9.031, 3.096, 1.207], [1.052, 3.053, 12.753], [5.855, 12.294, 3.823], [1.613, 5.035, 6.429], [7.654, 13.096, 5.067], [6.533, 7.608, 3.853], [8.984, 6.026, 7.631], [9.44, 3.356, 10.251], [5.001, 6.088, 13.177], [5.465, 12.972, 11.434]]}}, "structure_relaxed_by_dft": {"cubic_cell_side_angstrom": 14.254, "positions_angstrom": {"As": [[11.009, 0.055, 5.246], [12.393, 8.449, 5.278], [2.932, 13.365, 11.666], [8.882, 11.194, 7.899], [12.474, 7.673, 11.754], [10.853, 4.286, 6.959], [5.904, 0.532, 9.937], [6.715, 8.385, 0.119], [3.494, 0.37, 5.063], [14.13, 4.771, 1.213], [6.627, 0.563, 6.357], [13.606, 2.502, 0.165], [7.318, 4.493, 10.655], [0.244, 5.897, 4.593], [0.055, 10.357, 12.667], [4.49, 5.444, 8.622], [5.152, 5.654, 4.411], [2.537, 12.459, 1.974], [6.256, 12.735, 1.393], [13.894, 4.165, 11.286], [2.978, 7.95, 6.351], [9.755, 0.502, 1.286], [10.712, 4.285, 14.143], [0.902, 9.276, 3.407], [5.807, 2.377, 3.421], [3.688, 10.672, 8.83], [11.28, 2.947, 3.582], [9.693, 10.248, 11.542], [10.596, 5.257, 10.949], [0.072, 3.99, 7.773], [4.215, 4.126, 12.633], [11.489, 10.704, 5.617], [11.663, 12.944, 12.961], [3.622, 7.498, 11.578], [1.767, 13.919, 8.235], [3.66, 10.446, 13.797]], "Se": [[12.631, 1.814, 5.395], [1.664, 13.403, 4.03], [12.83, 8.83, 2.907], [3.686, 3.254, 0.571], [4.841, 9.328, 1.37], [12.437, 9.14, 13.658], [8.601, 9.764, 0.716], [8.268, 14.193, 9.763], [9.375, 1.569, 4.299], [11.91, 5.704, 1.447], [12.081, 13.584, 3.162], [7.877, 10.326, 9.91], [9.698, 6.967, 9.436], [5.391, 13.522, 7.933], [2.498, 8.545, 8.621], [3.461, 2.515, 3.957], [14.033, 9.149, 10.612], [4.004, 10.003, 5.495], [1.893, 7.028, 3.234], [11.199, 10.321, 7.945], [4.818, 9.578, 11.84], [12.639, 5.691, 7.899], [5.549, 6.937, 10.171], [2.791, 11.604, 6.751], [0.384, 9.337, 5.779], [2.537, 0.949, 10.083], [6.469, 3.242, 12.538], [9.532, 6.099, 12.956], [0.805, 1.311, 1.648], [1.961, 11.557, 10.33], [12.926, 1.0, 10.093], [1.37, 4.686, 9.695], [13.564, 13.827, 8.385], [6.86, 4.057, 4.863], [10.348, 12.435, 2.062], [9.288, 10.055, 4.697], [5.311, 6.872, 6.695], [1.711, 9.026, 13.91], [5.571, 4.133, 1.761], [0.681, 13.331, 0.691], [10.189, 0.549, 13.1], [8.554, 1.16, 7.781], [13.614, 14.118, 12.052], [6.041, 3.642, 8.711], [11.103, 12.063, 10.785], [14.13, 6.135, 12.666], [10.755, 5.036, 4.683], [2.08, 1.457, 6.674], [7.305, 0.609, 1.086], [0.164, 3.8, 3.43], [8.128, 9.322, 6.588], [4.202, 14.055, 1.252], [8.506, 11.422, 13.304], [7.585, 6.886, 1.856], [9.119, 3.447, 1.366], [1.057, 2.895, 12.744], [6.134, 12.02, 3.777], [1.72, 5.05, 6.332], [7.718, 12.984, 5.184], [6.6, 7.568, 3.862], [9.025, 5.786, 7.544], [9.383, 3.241, 10.479], [4.276, 6.339, 13.605], [5.319, 13.002, 11.474]]}}, "run_times": ["melt and quench on a learned NEP in LAMMPS, and an anneal on PET-MAD-S 1.6, 6 runs (100 atoms): 827 to 885 s each on 4 vCPUs (AMD EPYC, Intel Xeon).", "r²SCAN+rVV10 relaxation in VASP, 6 runs (100 atoms): 486 to 1,568 s each on 16 vCPUs (AMD EPYC).", "r²SCAN response to a field in VASP, 4 runs (100 atoms): 965 to 2,061 s each on 16 vCPUs (AMD EPYC).", "r²SCAN+rVV10 force constants in VASP, 4 runs (100 atoms): 371 to 847 s each on 16 vCPUs (AMD EPYC, Intel Xeon).", "r²SCAN+rVV10 elastic constants in VASP, 6 runs (100 atoms): 605 to 753 s each on 16 vCPUs (AMD EPYC, Intel Xeon).", "HSE06 levels in VASP, 4 runs (100 atoms): 133 to 297 s each on 16 vCPUs (AMD EPYC).", "r²SCAN optical spectrum in VASP, 4 runs (100 atoms): 310 to 749 s each on 16 vCPUs (AMD EPYC, Intel Xeon)."]}